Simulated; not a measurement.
{"formula": "Ag2CuS2", "space_group": "Immm", "property": "plasma frequency and Fermi velocity", "method": {"name": "r²SCAN", "program": "The DFT code and BoltzTraP2 26.3.1", "known_error": "In our tests on 28 metals, its plasma frequencies missed the measured ones by 13% in the median and were mostly too high, most of all in the magnets Fe and FeSn, at 1.7 and 2.6 times the measured."}, "notes": ["BoltzTraP2 interpolated the bands from 346 irreducible k-points. The sums over the Fermi surface are at 300 K, without spin–orbit coupling. The plasma frequency is Drude's, unscreened. All electrons are taken to have one mean free path λ, which isn't calculated. Correlations that make electrons heavier are left out."], "values": {"plasma_frequency_eV": 3.51, "rms_fermi_velocity_1e5_m_per_s": 5.05, "resistivity_times_mean_free_path_1e-16_ohm_m2": 22.7, "lowest_plasma_frequency_eV": 1.3, "highest_plasma_frequency_eV": 4.44, "resistivity_times_mean_free_path_along_best_axis_1e-16_ohm_m2": 15.1, "resistivity_times_mean_free_path_along_worst_axis_1e-16_ohm_m2": 94.2}, "structure": {"cell": {"a": 3.389, "b": 4.446, "c": 13.207}, "sites": [["Ag", "4i", 0, 0, 0.2979], ["Cu", "2a", 0, 0, 0], ["S", "4j", 0.5, 0, 0.1155]], "relaxed_in": "r²SCAN", "starting_structure": "a calculated one from the Alexandria database"}, "ground_state": {"method": "r²SCAN", "program": "dft", "energy_above_hull_meV_per_atom": 81, "magnetic_order": "none"}, "notes_on_the_results": {"notes": ["The plasma frequency is 4.44 eV along a, 3.95 along c and 1.30 along b, with a root mean square of 3.51. On their own k-mesh, these sums have 0.37 states per eV and atom at the Fermi level.", "The resistivity times λ is 15.1 × 10⁻¹⁶ Ω m² along a, 18.2 along c and 94.2 along b, with a harmonic mean of 22.7."]}, "run_times": {"this_property": ["r²SCAN single point with band energies, 3 runs (5 atoms, 480 k-points): from 11 s (bands at 145 k-points) to 26 s (bands at 320 k-points) on 4 vCPUs, summing to 49 s.", "BoltzTraP2, band interpolation and Boltzmann transport, 2 runs (5 atoms, 3 bands): 4 s (346 irreducible k-points) and 5 s (145 irreducible k-points) on 4 vCPUs (Intel Xeon).", "Together these used 3.9 vCPU-minutes."]}}